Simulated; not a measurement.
{"formula": "YO(NO3)", "space_group": "Pcca", "property": "one free layer's structure and bands, and the energy to peel it off the crystal", "method": {"name": "r²SCAN+rVV10, with HSE06 for the gap that is marked so", "program": "dft", "known_error": "In our tests its exfoliation energies lay within the wide scatter of measurements for three crystals and 35% under the one measurement for a fourth, the gaps of 11 monolayers were on average a fifth narrower than tunnelling spectra give on a substrate (which itself narrows them), and the ionisation energies of three dichalcogenides were within 0.15 eV of the usual values on a substrate, so that with the narrow gaps their affinities came out 0.4 to 0.6 eV too large, while wide-gap BN's ionisation energy was 1.5 eV too small. Those tests were all without HSE06."}, "notes": ["X lies along the layer's a, and Y along its b.", "The layer's values leave out spin–orbit coupling.", "The shortest contact between the crystal's layers is O–O.", "The layer was relaxed with about 14 Å of vacuum between its images, keeping its symmetry, and wasn't tested for distortions or unstable vibrations. Its cell is converged to about 0.3% by its stress, with any steps made between relaxations in fixed cells.", "The space group and the ground state are the bulk crystal's, as are the sizes of the errors in the later notes, though their warnings about the method hold for the layer too.", "The remaining notes are on the crystal's structure and ground state.", "The gap in r²SCAN+rVV10 is typically 20 to 30% too narrow, by our tests."], "caution": "Some of these results are doubtful; see the notes after them.", "structure": {"free_layer": {"layer_group_in_its_standard_setting": "pbaa", "cell": {"a": 5.397, "b": 5.409, "gamma": 90.0}, "columns": ["element", "x", "y", "height_Å"], "atoms": [["Y", 0.0, 0.25, -1.139], ["Y", 0.5, 0.75, -1.139], ["Y", 0.0, 0.75, 1.139], ["Y", 0.5, 0.25, 1.139], ["N", 0.0, 0.75, -3.316], ["N", 0.5, 0.25, -3.316], ["N", 0.0, 0.25, 3.316], ["N", 0.5, 0.75, 3.316], ["O", 0.0, 0.75, -4.505], ["O", 0.5, 0.25, -4.505], ["O", 0.1436, 0.6079, -2.627], ["O", 0.3564, 0.1079, -2.627], ["O", 0.6436, 0.3921, -2.627], ["O", 0.8564, 0.8921, -2.627], ["O", 0.25, 0.4905, 0.0], ["O", 0.25, 0.9905, 0.0], ["O", 0.75, 0.0095, 0.0], ["O", 0.75, 0.5095, 0.0], ["O", 0.1436, 0.1079, 2.627], ["O", 0.3564, 0.6079, 2.627], ["O", 0.6436, 0.8921, 2.627], ["O", 0.8564, 0.3921, 2.627], ["O", 0.0, 0.25, 4.505], ["O", 0.5, 0.75, 4.505]], "relaxed_in": "r²SCAN+rVV10"}, "bulk_crystal": {"cell": {"a": 5.449, "b": 9.185, "c": 5.45}, "sites": [["Y", "4c", 0, 0.1228, 0.25], ["N", "4c", 0, 0.6434, 0.25], ["O", "4c", 0, 0.5136, 0.25], ["O", "4d", 0.25, 0, 0.0105], ["O", "8f", 0.1404, 0.2823, 0.8926]], "relaxed_in": "r²SCAN+rVV10", "starting_structure": "a calculated one from the Materials Project"}}, "values": {"exfoliation_energy_meV_per_Å2": 21.4, "exfoliation_energy_meV_per_atom": 27, "layer_band_gap_eV": 3.51, "layer_gap_is_direct": null, "layer_least_direct_gap_eV": 3.55, "layer_least_direct_gap_at": "a point 0.8 of the way from Γ to Y", "layer_band_gap_hse06_eV": 4.76, "layer_ionisation_energy_eV": 8.26, "layer_electron_affinity_eV": 4.75, "layer_magnetic_order": "none", "layer_thickness_between_outermost_nuclei_Å": 9.01, "layer_strain_when_freed_percent": {"least": -0.9, "greatest": -0.8}, "layer_spacing_in_the_crystal_Å": 9.19, "shortest_contact_between_layers_Å": 2.74}, "ground_state": {"method": "r²SCAN+rVV10", "program": "dft", "energy_above_hull_meV_per_atom": 0, "magnetic_order": "none"}, "notes_on_the_results": {"notes": ["The layer's gap comes out indirect, with its valence top at Y and its conduction bottom at a point 0.7 of the way from Γ to S, but by under 0.1 eV, too little for the method to settle.", "In HSE06, by the DFT code, at the same positions and without spin–orbit coupling, the layer's gap is 4.76 eV, direct or nearly so. The crystal's gap in HSE06 is 4.53 eV.", "The remaining notes are on the crystal's structure and ground state.", "Only estimates put some other structures of this formula higher, so one may still be lower. They rest partly on a stored DFT result in the DFT code's r²SCAN, shifted by a fit to the scale of the DFT code's r²SCAN+rVV10, and partly on a structure that a learned potential relaxed, and DFT didn't."]}, "run_times": {"this_property": ["r²SCAN+rVV10 single point, 5 runs (24 atoms): from 14 s (75 k-points) to 24 s (25 k-points, cell with vacuum) on 4 vCPUs (AMD EPYC), summing to 92 s.", "r²SCAN+rVV10 single point, 2 runs (24 atoms, 75 k-points): 6 to 7 s each on 16 vCPUs (AMD EPYC).", "r²SCAN+rVV10 relaxation in a fixed cell, 4 runs (24 atoms, 25 k-points, cell with vacuum, 5 steps): 11 to 12 s each on 16 vCPUs (AMD EPYC), summing to 46 s.", "r²SCAN+rVV10 single point with band energies, 2 runs (24 atoms, 25 k-points, cell with vacuum): 17 s (bands at 52 k-points) and 18 s (bands at 42 k-points) on 16 vCPUs (AMD EPYC).", "HSE06 single point with band energies (24 atoms, 12 k-points, bands at 5 k-points, cell with vacuum): 29 s on 32 vCPUs (AMD EPYC).", "HSE06 single point with band energies (24 atoms, 18 k-points, bands at 5 k-points): 17 s on 16 vCPUs (AMD EPYC).", "Together these used 51 vCPU-minutes."]}}